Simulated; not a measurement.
{"formula": "Y2In2SeS3", "space_group": "P3m1", "property": "band gap", "method": {"name": "HSE06, without phonons or spin–orbit coupling, but for the values that name the coupling", "program": "dft", "known_error": "In our tests on 150 semiconductors to which it gave 1 to 4 eV, HSE06 missed the measured gap by 0.3 eV on average, and was up to about 1 eV too narrow in ionic ones."}, "notes": ["In our tests on 16 gaps under 4 eV, HSE06 with the coupling was 0.2 eV narrower than measured on average, and it can be 1 eV narrower in an ionic crystal."], "structure": {"cell": {"a": 3.983, "c": 15.096}, "sites": [["Y", "1a", 0, 0, 0], ["Y", "1a", 0, 0, 0.4925], ["In", "1b", "1/3", "2/3", 0.2438], ["In", "1c", "2/3", "1/3", 0.7508], ["Se", "1b", "1/3", "2/3", 0.6049], ["S", "1b", "1/3", "2/3", 0.9022], ["S", "1c", "2/3", "1/3", 0.1015], ["S", "1c", "2/3", "1/3", 0.3953]], "relaxed_in": "r²SCAN+rVV10", "starting_structure": "a calculated one from the Open Quantum Materials Database"}, "values": {"band_gap_eV": 1.36, "gap_type": "indirect", "valence_top_at": "Γ", "conduction_bottom_at": "K", "least_direct_gap_eV": 2.41, "least_direct_gap_at": "M", "band_gap_with_spin_orbit_eV": 1.31}, "ground_state": {"method": "r²SCAN+rVV10", "program": "dft", "energy_above_hull_meV_per_atom": 87, "band_gap_eV": 1.05, "magnetic_order": "none"}, "notes_on_the_results": {"notes": ["The gap with spin–orbit coupling is HSE06's, less the 0.05 eV that the coupling takes from the gap in r²SCAN on this structure."]}, "run_times": {"this_property": ["HSE06 single point with band energies (8 atoms, 98 k-points, bands at 5 k-points): 40 s on 16 vCPUs (AMD EPYC).", "r²SCAN single point, 2 runs (8 atoms): 9 s (72 k-points) and 13 s (225 k-points) on 4 vCPUs (AMD EPYC).", "r²SCAN single point with band energies, 2 runs (8 atoms, 72 k-points): 9 s (bands at 14 k-points) and 20 s (bands at 56 k-points) on 4 vCPUs (AMD EPYC).", "r²SCAN+SOC single point with band energies (8 atoms, 72 k-points, with a search for the band edges over many further k-points): 19 s on 16 vCPUs (AMD EPYC).", "Together these used 19 vCPU-minutes.", "Of these, the runs added for a study of the band edges with spin–orbit coupling (methods run: r²SCAN, r²SCAN+SOC) used 8.5 vCPU-minutes.", "A calculation may also rest on runs that weren't added for it."]}}